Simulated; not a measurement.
{"formula": "CuHf2F11", "space_group": "C2/c", "property": "Bader charges", "method": {"name": "r²SCAN, with Bader's analysis of the density", "program": "our DFT code", "known_error": "In our tests on over 100 crystals, our DFT code's and VASP's mean charges of an element differed by 0.01 e in the median, and by about 0.3 e at most, in perchlorates, where our DFT code's match a calculation with all the electrons."}, "notes": ["Sites are numbered by element in the order of the structure's list, and are given only where an element's atoms differ by 0.05 e or more.", "A Bader charge is not an oxidation state: in a salt it's usually smaller, and in an alloy it also counts how the atoms share the space.", "Our own script averages the atoms' charges, and gives any maximum of the density on a bond between two like atoms of a non-metal or metalloid to those atoms.", "The values leave out spin–orbit coupling.", "The remaining notes are on the crystal's structure and ground state.", "r²SCAN can choose the wrong magnetic order, or give one to a crystal that really has none."], "caution": "The crystal's structure or ground state is in some doubt; see the notes after the results.", "structure": {"cell": {"a": 12.851, "b": 8.015, "c": 9.445, "beta": 131.72}, "sites": [["Cu", "4e", 0, 0.1536, 0.25], ["Hf", "8f", 0.2378, 0.347, 0.1918], ["F", "4c", 0.25, 0.25, 0], ["F", "8f", 0.0541, 0.3821, 0.959], ["F", "8f", 0.0998, 0.1513, 0.5106], ["F", "8f", 0.1116, 0.0228, 0.7816], ["F", "8f", 0.1286, 0.307, 0.287], ["F", "8f", 0.2296, 0.4046, 0.7542]], "relaxed_in": "r²SCAN", "starting_structure": "a calculated one from the Alexandria database"}, "values": {"mean_charges_e": {"Cu": 1.83, "Hf": 2.94, "F": -0.7}, "charges_of_unlike_sites_e": {"F1": -0.74, "F2": -0.68, "F3": -0.7, "F4": -0.69, "F5": -0.68, "F6": -0.75}, "mean_basin_volumes_Å3": {"Cu": 7.0, "Hf": 9.8, "F": 14.1}}, "ground_state": {"method": "r²SCAN", "program": "our DFT code", "energy_above_hull_meV_per_atom": 75, "magnetic_order": "ferromagnetic", "kind_of_order_is_decided_in_this_method": false}, "notes_on_the_results": {"notes": ["The remaining notes are on the crystal's structure and ground state.", "The magnetic order is undecided, since the lowest states are too close to rank with confidence.", "The gap depends on the order: in r²SCAN and on the same k-points, another state, with opposed spins and no net moment, has a gap that is 0.13 eV wider.", "Without a U, the gap in r²SCAN of a compound with moments on an open d shell can be several times too narrow."]}, "run_times": {"this_property": ["Our DFT code, r²SCAN single point with Bader charges (28 atoms, 108 k-points, spin-polarised): 71 s on 16 vCPUs (AMD EPYC)."]}}